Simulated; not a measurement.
{"formula": "Th2PON", "space_group": "P3m1", "property": "relaxed structure and formation energy", "method": {"name": "r²SCAN", "program": "our DFT code", "known_error": "On compounds other than oxides and halides in our tests, it missed measured formation enthalpies by 0.06 eV per atom and volumes by 1.6% on average. Its competing phases and elements may have used any of our builds. Put on one zero, their energies agreed within 0.13 meV per atom in nine of ten, but about one magnetic run in fifty ended in another state."}, "notes": ["A learned potential took the relaxation's first steps, and DFT finished it. No distortion of lower symmetry was looked for, except any that an order of spins or orbitals brings, so the crystal may be unstable against one.", "The values with spin–orbit coupling rest on a further run, with no atom moved. All the others leave it out. In our tests on ThN and ThTe, the coupling raised the formation energy by 0.01 eV per atom in our DFT code, but by 0.06 and 0.03 in VASP.", "The hull is built from a list of measured and predicted phases of these elements, in the same method. Most of those were relaxed by a learned potential and then loosely by DFT, which in a few left the potential's cell as it was.", "In our tests the cohesive energies of Th to Cm missed by up to 1 eV per atom.", "A label such as Th1 counts that element's sites, in the structure's order.", "The formation energy is relative to fcc Th, black P (measured enthalpies usually start from red P or else from white P, which lies higher), O₂ molecules and N₂ molecules.", "Our list of phases has no other structure of this formula, so none was compared.", "The relaxed crystal is itself among the listed phases, one from the Materials Project.", "Thorium has no stable isotope, so this crystal is radioactive.", "The gap in r²SCAN is typically 20 to 30% too narrow, by our tests."], "values": {"formation_energy_eV_per_atom": -2.574, "energy_above_hull_meV_per_atom": 0, "cohesive_energy_eV_per_atom": 7.15, "band_gap_eV": 1.58, "gap_is_direct": false, "least_direct_gap_eV": 1.76, "density_g_per_cm3": 9.01, "volume_Å3_per_atom": 19.35, "magnetic_order": "none", "formation_energy_with_spin_orbit_eV_per_atom": -2.573, "band_gap_with_spin_orbit_eV": 1.5, "least_direct_gap_with_spin_orbit_eV": 1.72, "dimensions_of_bonding": 3, "is_polar": true, "nearest_neighbours_Å": {"Th–N": 2.35, "Th–O": 2.41, "Th–P": 2.97}, "neighbours": {"Th1": "1 O at 2.43 Å, 3 N at 2.43 Å and 3 P at 3.05 Å", "Th2": "1 N at 2.35 Å, 3 O at 2.41 Å and 3 P at 2.97 Å", "P": "6 Th (3 at 2.97 and 3 at 3.05 Å)", "O": "4 Th (3 at 2.41 and 1 at 2.43 Å)", "N": "4 Th (1 at 2.35 and 3 at 2.43 Å)"}, "shortest_distances_of_other_pairs_Å": {"Th–Th": 3.84}, "lowest_mixture_of_other_formulas": [{"formula": "Th3P2N2", "space_group": "R-3m", "share_of_atoms": 0.7, "formation_energy_eV_per_atom": -1.853, "structure_is_from": "our own calculations"}, {"formula": "ThO2", "space_group": "Fm-3m", "share_of_atoms": 0.3, "formation_energy_eV_per_atom": -4.194, "structure_is_from": "the Materials Project"}], "energy_above_that_mixture_meV_per_atom": -18}, "structure": {"cell": {"a": 4.034, "c": 6.865}, "sites": [["Th", "1a", 0, 0, 0], ["Th", "1b", "1/3", "2/3", 0.4452], ["P", "1c", "2/3", "1/3", 0.714], ["O", "1a", 0, 0, 0.3533], ["N", "1b", "1/3", "2/3", 0.1027]], "relaxed_in": "r²SCAN", "before_relaxation": {"source": "a calculated one from the Materials Project", "space_group": "P3m1", "cell": {"a": 4.037, "c": 6.864}, "sites": [["Th", "1a", 0, 0, 0], ["Th", "1b", "1/3", "2/3", 0.4472], ["P", "1c", "2/3", "1/3", 0.7156], ["O", "1a", 0, 0, 0.3558], ["N", "1b", "1/3", "2/3", 0.1025]]}}, "notes_on_the_results": {"notes": ["Through its 3 P, 1 O and 3 N, Th1 shares edges with 12 Th, and corners with 3 Th. Through its 3 P, 3 O and 1 N, Th2 shares edges with 12 Th, and corners with 3 Th.", "No moments survive from a start with parallel spins.", "The band gap is indirect, from A to Γ. The least direct gap lies at Γ."]}, "run_times": {"relaxation_and_ground_state": ["Our DFT code, r²SCAN single point, 3 runs (5 atoms): from 3 s (75 k-points) to 6 s (144 k-points, spin-polarised) on 4 vCPUs (AMD EPYC), summing to 14 s.", "Our DFT code, r²SCAN relaxation (5 atoms, 144 k-points, 7 steps): 7 s on 4 vCPUs (AMD EPYC).", "Our DFT code, r²SCAN single point with band energies, 4 runs (5 atoms, 144 k-points): from 3 s (bands at 8 k-points) to 6 s (bands at 82 k-points) on 4 vCPUs (AMD EPYC), summing to 17 s.", "Our DFT code, r²SCAN+SOC single point with band energies (5 atoms, 75 k-points, bands at 9 k-points): 6 s on 4 vCPUs (AMD EPYC).", "Together these used 2.9 vCPU-minutes."]}}